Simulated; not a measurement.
{"formula": "CsHPo", "space_group": "Amm2", "property": "relaxed structure and formation energy", "method": {"name": "r²SCAN+rVV10", "program": "our DFT code", "known_error": "On compounds with a large volume per atom in our tests, it missed measured formation enthalpies by 0.06 eV per atom and volumes by 1.7% on average."}, "notes": ["A learned potential took the relaxation's first steps, and DFT finished it. No distortion of lower symmetry was looked for, except any that an order of spins or orbitals brings, so the crystal may be unstable against one.", "The values with spin–orbit coupling rest on a further run, with no atom moved. All the others leave it out. In our tests on six compounds, our DFT code and VASP differed by 0.01 eV per atom on average in the coupling's effect on the formation energy.", "The hull is built from a list of measured and predicted phases of these elements, in the same method. Most of those were relaxed by a learned potential and then loosely by DFT, which in a few left the potential's cell as it was.", "Without spin–orbit coupling, which lowers free atoms of Tl, Pb, Bi and Po, the cohesive energy is too high.", "The density takes Po's mass number as 209.", "The states at the Fermi level are averaged over about 0.1 eV.", "The formation energy leaves out zero-point energy, which matters with so much hydrogen.", "A label such as Cs1 counts that element's sites, in the structure's order.", "Rough estimates, from structures that learned potentials relaxed, put some other structures of this formula higher, and DFT didn't calculate them.", "Nearly all the compounds of Po from which the hull is built are copies of like elements' compounds, so a missing competing phase is likelier than usual.", "Polonium has no stable isotope, so this crystal is radioactive."], "structure": {"cell": {"a": 6.47, "b": 6.247, "c": 10.772}, "sites": [["Cs", "2a", 0, 0, 0], ["Cs", "2b", 0.5, 0, 0.3315], ["H", "4d", 0, 0.0603, 0.3006], ["Po", "4c", 0.2501, 0, 0.6658]], "relaxed_in": "r²SCAN+rVV10", "before_relaxation": {"source": "a guess, made by putting other elements into another crystal's structure, with its cell estimated from like compounds, by learned potentials and a fit to DFT's volumes", "space_group": "Amm2", "cell": {"a": 6.516, "b": 6.333, "c": 11.013}, "sites": [["Cs", "2a", 0, 0, 0], ["Cs", "2b", 0.5, 0, 0.3317], ["H", "4d", 0, 0.0596, 0.3089], ["Po", "4c", 0.2423, 0, 0.6644]]}}, "values": {"formation_energy_eV_per_atom": -0.632, "energy_above_hull_meV_per_atom": 13, "cohesive_energy_eV_per_atom": 2.49, "band_gap_eV": 0.0, "states_at_fermi_level_per_eV_per_atom": 0.49, "unenhanced_sommerfeld_coefficient_mJ_per_K2_per_mol_of_atoms": 1.15, "density_g_per_cm3": 5.23, "volume_Å3_per_atom": 36.28, "magnetic_order": "none", "formation_energy_with_spin_orbit_eV_per_atom": -0.612, "band_gap_with_spin_orbit_eV": 0.0, "states_at_fermi_level_with_spin_orbit_per_eV_per_atom": 0.5, "dimensions_of_bonding": 3, "is_polar": true, "nearest_neighbours_Å": {"H–H": 0.75, "Po–Po": 3.23, "Cs–H": 3.26}, "neighbours": {"Cs1": "4 H (2 at 3.26 and 2 at 3.49 Å) and 6 Po at 3.95 Å", "Cs2": "4 H at 3.27 Å and 6 Po (4 at 3.94 and 2 at 3.95 Å)", "H": "1 H at 0.75 Å and 4 Cs (1 at 3.26, 2 at 3.27 and 1 at 3.49 Å)", "Po": "2 Po at 3.23 and 3.24 Å (180° apart) and 6 Cs (2 at 3.94 and 4 at 3.95 Å)"}, "lowest_mixture_of_other_formulas": [{"formula": "CsPo", "space_group": "Pbam", "share_of_atoms": 0.667, "formation_energy_eV_per_atom": -0.966, "structure_is_by_analogy": true}, {"formula": "H2", "space_group": "I4/mmm", "share_of_atoms": 0.333, "formation_energy_eV_per_atom": -0.004, "structure_is_from": "the Materials Project"}], "energy_above_that_mixture_meV_per_atom": 13}, "notes_on_the_results": {"notes": ["The formation energy is relative to bcc Cs, H₂ molecules and simple cubic Po.", "The relaxed crystal is itself among the listed phases, one built by analogy with a form of CsHTe.", "No moments survive from a start with parallel spins."]}, "run_times": {"relaxation_and_ground_state": ["The learned potential PET-MAD, first guess at the structure, which DFT may not use (6 atoms): 11 s on 4 vCPUs (Intel Xeon).", "Our DFT code, r²SCAN+rVV10 single point, 3 runs (6 atoms): from 7 s (144 k-points, light settings) to 50 s (48 k-points, spin-polarised) on 4 vCPUs, summing to 95 s.", "Our DFT code, r²SCAN+rVV10 relaxation, 2 runs (6 atoms): 36 s (384 k-points, 6 steps) and 1.7 min (180 k-points, 14 steps) on 16 vCPUs.", "Our DFT code, r²SCAN+rVV10 single point with band energies (6 atoms, 192 k-points, bands at 186 k-points): 15 s on 16 vCPUs (AMD EPYC).", "Our DFT code, r²SCAN+rVV10 single point with density of states (6 atoms, 90 k-points, 720-point k-mesh for the density of states): 12 s on 16 vCPUs (AMD EPYC).", "Our DFT code, r²SCAN+rVV10+SOC single point with density of states (6 atoms, 90 k-points, 720-point k-mesh for the density of states): 34 s on 16 vCPUs (AMD EPYC).", "Together these used 60 vCPU-minutes."]}}